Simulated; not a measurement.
{"formula": "AgZnF3", "space_group": "Pm-3m", "property": "electric field gradients and quadrupole couplings", "method": {"name": "r²SCAN", "program": "dft", "known_error": "In our tests on 74 crystals, 83 quadrupole couplings of various elements lay typically 10% from the measured ones, and within 25% four times in five, though small ones can be far off."}, "notes": ["The gradients are for atoms at rest. Vzz is the tensor's principal value of largest size.", "The remaining notes are on the crystal's structure and ground state.", "A real form can lie above another if it is made at high pressure or temperature. DFT can also misrank two forms, as r²SCAN puts rutile above anatase, and hcp Co above bcc.", "r²SCAN puts Cu's and Ag's filled d levels too high, so such a compound's gap is typically 1 to 2 eV too narrow, and can close."], "values": {"sites": {"Ag": {"Vzz_1e21_V_per_m2": 0.0}, "Zn": {"Vzz_1e21_V_per_m2": 0.0}, "F": {"Vzz_1e21_V_per_m2": 7.03, "asymmetry": 0.0, "Vzz_axis": "along ⟨100⟩ (towards a neighbouring Zn)"}}}, "structure": {"cell": {"a": 3.984}, "sites": [["Ag", "1a", 0, 0, 0], ["Zn", "1b", 0.5, 0.5, 0.5], ["F", "3c", 0, 0.5, 0.5]], "relaxed_in": "r²SCAN", "starting_structure": "a calculated one from the Materials Project"}, "ground_state": {"method": "r²SCAN", "program": "dft", "energy_above_hull_meV_per_atom": 33, "magnetic_order": "none"}, "notes_on_the_results": {"notes": ["Among the atoms of F, Vzz lies along 3 different directions.", "By Löwdin's projections, F's p orbital along the axis of Vzz holds 1.88 electrons, and the two across it 1.95 each on average. These counts move charge from anions to cations, so they compare only between sites with like neighbours, and to about 0.03 electron. In our tests an imbalance of under 0.2 electron followed the gradient poorly.", "The remaining notes are on the crystal's structure and ground state.", "The crystal lies 33 meV per atom above another structure of this formula, one built by analogy in space group R-3c."]}, "run_times": {"this_property": ["r²SCAN single point with electric field gradients (5 atoms, 686 k-points): 4 s on 4 vCPUs (AMD EPYC).", "r²SCAN single point (5 atoms, 686 k-points): 4 s on 4 vCPUs (AMD EPYC).", "Together these used 32 vCPU-seconds."]}}